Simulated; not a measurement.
{"formula": "AgF2", "space_group": "Cmce", "property": "relaxed structure and formation energy", "method": {"name": "r²SCAN+rVV10", "program": "dft", "known_error": "On layered crystals in our tests, it missed measured formation enthalpies by 0.08 eV per atom and volumes by 1.9% on average; but in 131 F-rich crystals, r²SCAN+rVV10, mostly without a U, made every volume smaller than the measured one, by 6% on average. Its competing phases and elements may have used any of our builds. Put on one zero, their energies agreed within 0.13 meV per atom in nine of ten, but about one magnetic run in fifty ended in another state."}, "notes": ["The hull is built from a list of measured and predicted phases of these elements, in the same method. Most of those were relaxed by a learned potential and then loosely by DFT, which in a few left the potential's cell as it was.", "In our tests the cohesive energies of 22 transition metals missed by 0.4 eV per atom on average, and a compound carries its elements' errors in proportion.", "The formation energy is relative to fcc Ag and F₂ molecules.", "Without a U, the gap in r²SCAN+rVV10 of a compound with moments on an open d shell can be several times too narrow.", "r²SCAN+rVV10 can choose the wrong magnetic order, or give one to a crystal that really has none."], "structure": {"cell": {"a": 5.626, "b": 5.624, "c": 5.147}, "sites": [["Ag", "4a", 0, 0, 0], ["F", "8e", 0.25, 0.1529, 0.25]], "relaxed_in": "r²SCAN+rVV10", "before_relaxation": {"source": "a calculated one from the Alexandria database", "space_group": "Pbcn", "cell": {"a": 5.062, "b": 6.027, "c": 6.2}, "sites": [["Ag", "4c", 0, 0.1607, 0.25], ["F", "8d", 0.2426, 0.0959, 0.621]]}}, "values": {"formation_energy_eV_per_atom": -1.341, "energy_above_hull_meV_per_atom": 0, "cohesive_energy_eV_per_atom": 2.99, "band_gap_eV": 0.78, "gap_is_direct": false, "least_direct_gap_eV": 0.97, "density_g_per_cm3": 5.95, "volume_Å3_per_atom": 13.57, "magnetic_order": "antiferromagnetic", "kind_of_order_is_decided_in_this_method": true, "net_moment_μB_per_formula_unit": 0.0, "dimensions_of_bonding": 3, "is_polar": false, "nearest_neighbours_Å": {"Ag–F": 2.09}, "neighbours": {"Ag": "8 F (4 at 2.09 and 4 at 2.73 Å)", "F": "4 Ag (2 at 2.09 and 2 at 2.73 Å, the nearest two 131° apart)"}, "shortest_distances_of_other_pairs_Å": {"Ag–Ag": 3.81}, "lowest_mixture_of_other_formulas": [{"formula": "Ag3F5", "space_group": "C2/m", "share_of_atoms": 0.533, "formation_energy_eV_per_atom": -1.277, "structure_is_from": "Alexandria"}, {"formula": "Ag2F5", "space_group": "P-1", "share_of_atoms": 0.467, "formation_energy_eV_per_atom": -1.27, "structure_is_from": "the Materials Project"}], "energy_above_that_mixture_meV_per_atom": -67}, "measured": ["Measured on AgF2 (alpha-AgF2, Pbca): band gap 2.2 eV (ceramic, spectroscopic ellipsometry).", "Measured on AgF2 (Pbca): density 5.942 g/cm³ (293 K).", "Measured on AgF2 (orthorhombic, Pbca): density 5.942 g/cm³.", "Measured on AgF2 (Pbca): formation enthalpy -360 kJ/mol (298 K).", "Measured on AgF2 (Pbca): formation enthalpy -360 kJ/mol, or -1.244 eV/atom (298 K).", "Measured on AgF2 (Pbca): formation enthalpy -360.1 kJ/mol (at 298 K, from a thermochemical table).", "Measured on AgF2 (Pbca): volume 13.59 Å³/atom (diffraction)."], "notes_on_the_results": {"notes": ["DFT reaches this structure both by itself and after a learned potential has taken the relaxation's first steps. No distortion of lower symmetry was looked for, except any that an order of spins or orbitals brings, so the crystal may be unstable against one.", "The crystal's relaxation began in space group Pbcn with 12 atoms in the primitive cell, and ended within 0.03 Å of the higher symmetry of space group Cmce.", "Through its 8 F, Ag shares edges with 12 Ag.", "The strongest bonds, judged by their lengths, form layers, but the longer bonds between those, of which the shortest is Ag–F at 2.73 Å, add up to enough for the network to count as three-dimensional. They wouldn't if all were about 0.1 Å longer, so calling it three-dimensional says little about how firmly the layers hold.", "Another structure of this formula, a measured one (COD 1509321) in space group Pbca, lies 2 meV per atom below the crystal, which counts as a tie, and has nearly the same volume.", "The band gap is indirect, from the zone-boundary point k = (0.5, 0.5, 0.5) to a point near k = (0.51, 0.17, 0.06). The least direct gap lies at a point near k = (0.57, 0.29, 0.38). Here k is in the reciprocal axes of the conventional cell."]}, "run_times": {"relaxation_and_ground_state": ["The learned potential PET-MAD, first guess at the structure, which DFT may not use (12 atoms): 17 s on 4 vCPUs (AMD EPYC).", "r²SCAN+rVV10 single point, 3 runs (12 atoms): from 10 s (54 k-points, spin-polarised) to 12 s (180 k-points, light settings) on 4 vCPUs (AMD EPYC), summing to 33 s.", "r²SCAN+rVV10 single point, 26 runs (spin-polarised): from 6 s (12 atoms, 180 k-points, light settings) to 17 s (24 atoms, 90 k-points, light settings) on 16 vCPUs (AMD EPYC), summing to 4.2 min.", "r²SCAN+rVV10 relaxation, 10 runs (12 atoms): from 7 s (96 k-points, spin-polarised, 2 steps) to 33 s (240 k-points, spin-polarised, 9 steps) on 16 vCPUs (AMD EPYC), summing to 2.6 min.", "r²SCAN+rVV10 single point with band energies, 2 runs (6 atoms, 500 k-points, spin-polarised): 9 s (bands at 37 k-points) and 12 s (bands at 394 k-points) on 16 vCPUs (AMD EPYC).", "Together these used 2.0 vCPU-hours."]}}